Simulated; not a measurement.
{"formula": "CuAlO2", "space_group": "R-3m", "property": "relaxed structure and ground state", "method": {"name": "r²SCAN+D3", "program": "dft", "in_general": "The crystal is relaxed with density functional theory in a plane-wave PAW code, using r²SCAN+D3, with spin. That is r²SCAN, a meta-GGA functional, with the D3(BJ) correction for dispersion forces. DFT starts from a learned potential's guess (PET-MAD or PET-OMat) where that lies near the starting structure, and from the starting structure too where the guess goes far. A few collinear magnetic orders are tried wherever a moment survives, and the relaxation keeps the starting symmetry unless such an order lowers it. All this is at 0 K, for perfectly ordered crystals, without zero-point energy, spin–orbit coupling or a Hubbard U. D3 adds an attraction between pairs of atoms, whose strength goes by their elements and their numbers of neighbours. It is used with Becke–Johnson damping and without its three-body term. D4 has one, but its pair terms differ too, since they depend on charges and have other fitted numbers. In the binding between layers, chains or molecules, that difference outweighed the triples in about half of 38 crystals that we compared. For some elements the pairs' strength can change abruptly with the number of neighbours, which put steps of up to 75 meV per atom in the energies of their measured crystals as we scaled the cells. Such steps turned up with Cr, Mn, Fe, Co, Ni, Ge, Mo, Tc, Ru, Pd, In, Sn, W, Re, Tl and Pb, though seldom with some of them.", "caveats": ["r²SCAN binds monovalent Cu in oxides too weakly against divalent Cu and the metal, by about 0.1 eV for each Cu atom in our test against measurement. So it makes Cu₂O unstable against CuO and Cu, though the real one is stable."]}, "notes": ["r²SCAN binds monovalent Cu in oxides too weakly against divalent Cu and the metal, by about 0.1 eV for each Cu atom in our test against measurement. So it makes Cu₂O unstable against CuO and Cu, though the real one is stable."], "structure": {"cell": {"a": 2.831, "c": 16.908}, "sites": [["Cu", "3a", 0, 0, 0], ["Al", "3b", 0, 0, 0.5], ["O", "6c", 0, 0, 0.1097]], "relaxed_in": "r²SCAN+D3", "starting_structure": "a calculated one from the Materials Project", "before_relaxation": {"space_group": "R-3m", "cell": {"a": 2.842, "c": 16.943}, "sites": [["Cu", "3a", 0, 0, 0], ["Al", "3b", 0, 0, 0.5], ["O", "6c", 0, 0, 0.1099]]}}, "values": {"volume_Å3_per_atom": 9.78, "density_g_per_cm3": 5.2, "formation_energy_eV_per_atom": -2.301, "band_gap_eV": 2.28, "least_direct_gap_eV": 2.84, "magnetic_order": "none"}, "notes_on_the_results": {"notes": ["Relaxed CuAlO₂: space group R-3m, 4 atoms in the primitive cell, 9.78 Å³ per atom, 5.20 g/cm³", "Neighbours: Cu has 2 O at 1.86 Å (180° apart) and 6 Cu at 2.83 Å. Al has 6 O at 1.90 Å [AlO₆ octahedron, angles 83 to 97°]. O has 1 Cu at 1.86 Å and 3 Al at 1.90 Å. The shortest Al–Al distance is 2.83 Å and Cu–Al 3.26 Å.", "Formation energy: −2.301 eV per atom, from fcc Cu (space group Fm-3m), fcc Al (space group Fm-3m) and O₂ molecules.", "Magnetism: no moments survive from a start with parallel spins.", "Band gap (r²SCAN+D3): 2.28 eV, indirect, from a point near k = (0.2, 0.4, 1) to Γ. The least direct gap is 2.84 eV, at a point near k = (0.46, 0, 1.02). Here k is in the reciprocal axes of the conventional cell."]}, "run_times": {"this_calculation": ["r²SCAN+D3 single point, 2 runs (4 atoms): 5 s (256 k-points, spin-polarised) and 6 s (1,323 k-points) on 4 vCPUs (Intel Xeon).", "r²SCAN+D3 relaxation (4 atoms, 256 k-points, 6 steps): 6 s on 4 vCPUs (Intel Xeon).", "r²SCAN+D3 single point with band energies, 2 runs (4 atoms, 256 k-points): 4 s (bands at 50 k-points) and 7 s (bands at 157 k-points) on 4 vCPUs (Intel Xeon).", "s-dftd3, D3 dispersion energies at several volumes (4 atoms): 1 s on 4 vCPUs (AMD EPYC).", "Together these used 1.9 vCPU-minutes."]}}